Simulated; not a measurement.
{"material": "amorphous In₇₂Zn₁₇Al₁₁ oxide", "family": "amorphous oxide semiconductors", "design": {"base": "In", "second": "Al", "second_percent": 11, "third": "Zn", "third_percent": 17, "fourth": null, "fourth_percent": 0}, "nominal_atomic_percent": {"Al": 4.55, "In": 29.81, "O": 58.59, "Zn": 7.04}, "method": "One cell of this glass, which learned potentials quenched from the melt and DFT then relaxed. One cell's values scatter about the glass's. Springs kept the hot anions from pairing. So fast a quench leaves more disorder than a real glass has, and the composition may really crystallise or unmix. VASP then calculated the cells in r²SCAN+rVV10 at one k-point, without spin. A learned potential proposes how the ions follow a strain or a field, and directions in which it slides are pinned. That can leave one cell's modulus a fifth too high. The moduli are Voigt's averages, an upper bound. Neighbours are counted within 1.32 times the cation's usual distance to its three nearest anions, and their means are over the cations. The mean bond length averages each kind of bond's median. The formation energy is from the elements' crystals and molecules, with no correction. The electrons' responses are plain r²SCAN's. The spectrum is of independent electrons on a finer mesh, with the empty bands raised by HSE06's shift. Tauc's line is fitted where α is 30,000 to 200,000 per cm, and no gap is given where it ends well below the cells' lowest transitions. The index is at 633 nm, from ε∞ in a finite field, with that spectrum's dispersion.", "check_against_measurements": {"summary": "Against measurements on dense films and bulk glasses of oxides and oxynitrides, this method's mean error, and its root-mean-square error in a change, were: density 1% low and 5% (45 cases); Young's modulus 18% low and 21% (29 cases); index 1% high and 3% (34 cases); dielectric constant κ 3% low and 37% (76 cases); Tauc gap 13% low and 23% (31 cases, and 1 with no value). Over amorphous materials of all sorts, they were 1% high and 2% for 50 bond lengths, and 1% high and 13% for 53 coordination numbers. No formation energy or thermal conductivity was compared.", "properties": {"density": {"bar": "met", "least_change_taken_as_resolved": "12%"}, "Young's modulus": {"bar": "missed, with an error in a change of 21% (23% among films), against a bar of 11% and 64% for predicting no change", "least_change_taken_as_resolved": "26%"}, "refractive index": {"bar": "missed, with an error in a change of 4.1% among films, against a bar of 3.5% and 19% for predicting no change", "least_change_taken_as_resolved": "7%"}, "dielectric constant κ": {"bar": "missed, with an error in a change of 37% (45% among films), against a bar of 15% and 90% for predicting no change", "least_change_taken_as_resolved": "57%"}, "mean bond length": {"bar": "missed, with an error in a change of 2.7% among films, against a bar of 2% and 22% for predicting no change", "least_change_taken_as_resolved": "4%"}, "mean coordination number": {"bar": "missed, with an error in a change of 13% (15% among films), against a bar of 10% and 69% for predicting no change", "least_change_taken_as_resolved": "17%"}}}, "atoms_in_the_cell": {"Al": 5, "In": 29, "O": 58, "Zn": 7}, "density_g_per_cm3": 6.293, "youngs_modulus_gpa": 104.549, "mean_coordination": 5.317, "mean_bond_length_angstrom": 2.103, "formation_energy_ev_per_atom": -1.909, "bulk_modulus_gpa": 99.964, "shear_modulus_gpa": 39.432, "failures": [], "structure_from_the_learned_potential": {"cubic_cell_side_angstrom": 10.889, "positions_angstrom": {"Al": [[8.241, 5.021, 6.204], [8.418, 0.343, 3.159], [6.714, 4.279, 1.699], [7.483, 9.004, 1.26], [3.836, 4.796, 1.02]], "In": [[1.573, 5.751, 2.714], [8.654, 9.197, 5.736], [3.484, 9.031, 8.507], [3.211, 8.031, 0.821], [3.876, 5.672, 8.842], [0.036, 2.975, 5.084], [6.592, 2.691, 8.018], [7.537, 1.544, 0.242], [6.737, 10.217, 8.853], [6.283, 6.978, 10.81], [6.776, 2.915, 4.382], [0.14, 1.89, 1.962], [0.976, 6.809, 10.017], [10.716, 8.623, 2.475], [4.66, 5.64, 3.831], [5.945, 7.818, 6.488], [4.096, 2.222, 9.316], [8.851, 4.692, 10.058], [0.453, 4.297, 7.958], [3.562, 2.769, 5.69], [10.007, 9.644, 10.418], [9.353, 1.021, 8.075], [5.717, 0.257, 5.827], [5.536, 9.081, 3.278], [1.78, 0.235, 10.807], [2.852, 8.617, 5.204], [4.196, 2.168, 2.199], [1.578, 1.039, 7.64], [10.768, 6.259, 5.301]], "O": [[8.546, 0.1, 9.836], [0.653, 2.063, 0.003], [8.228, 2.824, 9.443], [8.386, 4.558, 1.267], [2.651, 5.337, 10.663], [10.16, 7.849, 6.345], [2.077, 9.509, 6.968], [3.591, 6.398, 2.063], [7.181, 3.647, 6.29], [4.086, 4.72, 5.63], [4.769, 1.764, 7.064], [3.641, 3.05, 0.329], [2.384, 1.119, 1.983], [0.018, 4.873, 10.014], [9.407, 5.243, 7.552], [6.52, 7.686, 1.951], [1.161, 7.295, 1.243], [10.386, 8.027, 9.126], [9.324, 4.566, 4.816], [3.966, 9.554, 1.911], [7.695, 6.263, 9.528], [5.083, 4.027, 8.757], [1.826, 6.004, 8.144], [4.866, 1.998, 4.225], [0.342, 10.287, 1.137], [7.462, 6.539, 5.993], [8.945, 1.348, 1.761], [7.729, 8.722, 7.635], [7.536, 1.069, 4.504], [4.113, 10.242, 4.596], [1.048, 4.59, 5.92], [10.593, 2.432, 7.217], [5.563, 5.114, 0.693], [10.408, 1.41, 3.893], [1.835, 1.652, 5.632], [4.712, 7.561, 4.604], [9.383, 9.803, 3.772], [3.064, 0.374, 9.182], [7.085, 10.379, 2.258], [6.286, 2.556, 1.699], [0.392, 3.954, 2.813], [6.497, 4.707, 3.398], [7.372, 0.786, 7.333], [1.335, 9.476, 3.897], [3.496, 4.117, 2.702], [9.138, 8.521, 1.055], [6.68, 9.369, 5.103], [1.959, 6.742, 4.679], [10.115, 10.564, 6.507], [0.274, 10.867, 8.946], [4.409, 7.414, 9.99], [2.175, 2.982, 8.502], [10.448, 6.627, 3.264], [5.944, 1.229, 9.748], [2.106, 8.807, 10.072], [5.173, 9.69, 7.508], [6.724, 9.053, 10.565], [4.057, 7.179, 7.276]], "Zn": [[2.693, 5.86, 6.305], [9.494, 4.953, 2.793], [0.155, 10.718, 4.801], [1.674, 3.584, 10.478], [2.779, 10.555, 3.122], [8.806, 7.157, 8.112], [0.252, 9.105, 7.574]]}}, "structure_relaxed_by_dft": {"cubic_cell_side_angstrom": 10.857, "positions_angstrom": {"Al": [[8.195, 5.011, 6.147], [8.451, 0.373, 3.16], [6.697, 4.268, 1.692], [7.466, 8.99, 1.267], [3.82, 4.779, 1.024]], "In": [[1.566, 5.728, 2.735], [8.63, 9.191, 5.713], [3.475, 9.015, 8.495], [3.21, 8.019, 0.841], [3.868, 5.663, 8.807], [0.005, 2.934, 5.059], [6.564, 2.681, 8.001], [7.5, 1.506, 0.266], [6.716, 10.179, 8.823], [6.275, 6.957, 10.78], [6.788, 2.91, 4.356], [0.155, 1.886, 1.95], [0.978, 6.778, 10.005], [10.684, 8.581, 2.489], [4.666, 5.643, 3.825], [5.933, 7.804, 6.452], [4.077, 2.205, 9.289], [8.827, 4.655, 10.042], [0.465, 4.271, 7.92], [3.528, 2.762, 5.655], [9.977, 9.604, 10.398], [9.324, 1.031, 8.072], [5.694, 0.279, 5.804], [5.514, 9.095, 3.27], [1.771, 0.218, 10.778], [2.842, 8.597, 5.214], [4.189, 2.144, 2.203], [1.585, 1.003, 7.598], [10.714, 6.221, 5.322]], "O": [[8.517, 0.086, 9.82], [0.645, 2.045, 10.836], [8.216, 2.794, 9.411], [8.364, 4.553, 1.256], [2.64, 5.323, 10.635], [10.153, 7.863, 6.309], [2.067, 9.526, 6.959], [3.583, 6.379, 2.066], [7.127, 3.649, 6.28], [4.089, 4.704, 5.613], [4.718, 1.764, 7.057], [3.637, 3.034, 0.333], [2.356, 1.139, 1.986], [0.014, 4.848, 9.967], [9.426, 5.273, 7.431], [6.483, 7.684, 1.965], [1.155, 7.27, 1.26], [10.358, 7.986, 9.111], [9.261, 4.486, 4.772], [3.97, 9.59, 1.87], [7.672, 6.217, 9.48], [5.073, 4.021, 8.749], [1.816, 5.988, 8.114], [4.875, 1.986, 4.229], [0.329, 10.262, 1.159], [7.437, 6.533, 5.892], [8.933, 1.39, 1.75], [7.703, 8.681, 7.608], [7.55, 1.074, 4.509], [4.08, 10.23, 4.586], [1.055, 4.542, 5.871], [10.551, 2.429, 7.187], [5.544, 5.105, 0.695], [10.346, 1.364, 3.866], [1.81, 1.612, 5.583], [4.69, 7.562, 4.583], [9.357, 9.758, 3.756], [3.066, 0.351, 9.164], [7.093, 10.398, 2.23], [6.266, 2.55, 1.709], [0.4, 3.922, 2.806], [6.493, 4.706, 3.388], [7.342, 0.786, 7.31], [1.341, 9.428, 3.888], [3.493, 4.095, 2.708], [9.111, 8.471, 1.061], [6.659, 9.362, 5.076], [1.938, 6.735, 4.68], [10.08, 10.557, 6.501], [0.276, 10.828, 8.931], [4.399, 7.401, 9.961], [2.174, 2.96, 8.457], [10.401, 6.59, 3.284], [5.916, 1.213, 9.741], [2.089, 8.772, 10.054], [5.152, 9.672, 7.473], [6.711, 9.016, 10.534], [4.033, 7.178, 7.243]], "Zn": [[2.681, 5.834, 6.278], [9.458, 4.926, 2.791], [0.187, 10.68, 4.812], [1.671, 3.567, 10.458], [2.753, 10.539, 3.118], [8.807, 7.137, 8.085], [0.246, 9.085, 7.568]]}}, "run_times": ["melt and quench on the learned potential PET-MAD-S 1.6, 6 runs (99 atoms): 8,527 to 14,964 s each on 4 vCPUs (AMD EPYC).", "r²SCAN+rVV10 relaxation in VASP, 6 runs (99 atoms): 1,085 to 3,130 s each on 16 vCPUs (AMD EPYC, Intel Xeon).", "r²SCAN response to a field in VASP, 4 runs (99 atoms): 1,808 to 3,202 s each on 16 vCPUs (AMD EPYC, Intel Xeon).", "r²SCAN+rVV10 force constants in VASP, 4 runs (99 atoms): 1,437 to 2,513 s each on 16 vCPUs (Intel Xeon).", "r²SCAN+rVV10 elastic constants in VASP, 6 runs (99 atoms): 1,949 to 3,578 s each on 16 vCPUs (AMD EPYC, Intel Xeon).", "HSE06 levels in VASP, 4 runs (99 atoms): 223 to 273 s each on 16 vCPUs (AMD EPYC, Intel Xeon).", "r²SCAN optical spectrum in VASP, 4 runs (99 atoms): 1,202 to 2,033 s each on 16 vCPUs (AMD EPYC, Intel Xeon)."]}